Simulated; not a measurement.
{"formula": "Na3LaY2Te6", "space_group": "C2/m", "property": "band gap under pressure", "method": {"name": "r²SCAN+rVV10, from cells of slightly less and more volume with the shape and atoms relaxed, at 0 K", "program": "dft", "known_error": "In our tests of r²SCAN on nine mostly stiff crystals without moments, the gap's dE/d ln V was on average 1.0 eV from the measured one and its dE/dP 7 meV per GPa, though a soft crystal's error per GPa can be many times that."}, "notes": ["The slopes leave out spin–orbit coupling, which can change them.", "The remaining notes are on the crystal's structure and ground state.", "The gap in r²SCAN+rVV10 is typically 20 to 30% too narrow, by our tests.", "With spin–orbit coupling a gap in r²SCAN+rVV10 is usually too narrow, so it needn't be nearer the real one than the gap without."], "structure": {"cell": {"a": 7.742, "b": 13.415, "c": 7.864, "beta": 109.2}, "sites": [["Na", "2a", 0, 0, 0], ["Na", "4g", 0, 0.337, 0], ["La", "2d", 0, 0.5, 0.5], ["Y", "4h", 0, 0.1671, 0.5], ["Te", "4i", 0.2349, 0, 0.7388], ["Te", "8j", 0.2479, 0.1723, 0.2612]], "relaxed_in": "r²SCAN+rVV10", "starting_structure": "a calculated one from the Alexandria database"}, "values": {"gap_slope_with_pressure_meV_per_GPa": -71.6, "gap_slope_with_log_volume_eV": 2.31, "least_direct_gap_slope_with_log_volume_eV": 1.38, "hydrostatic_bulk_modulus_GPa": 32.2}, "ground_state": {"method": "r²SCAN+rVV10", "program": "dft", "energy_above_hull_meV_per_atom": 4, "band_gap_eV": 1.6, "band_gap_with_spin_orbit_eV": 1.33, "magnetic_order": "none"}, "notes_on_the_results": {"notes": ["With 2% less and more volume (steps of 0.02 in ln V), and the shape and atoms relaxed, the pressure changes by +0.68 and −0.61 GPa, which is a bulk modulus of 32.2 GPa. Each 1% of volume changes a by 0.26%, b by 0.26% and c by 0.46%, and the angles too.", "The r²SCAN+rVV10 gap changes by −47 meV when squeezed and by +46 meV when stretched, so dE/d ln V is 2.31 eV and dE/dP is −71.6 meV per GPa.", "The least direct gap changes by −28 meV when squeezed and by +27 meV when stretched, so its dE/d ln V is 1.38 eV and its dE/dP is −42.8 meV per GPa."]}, "run_times": {"this_property": ["r²SCAN+rVV10 relaxation in a fixed cell, 7 runs (12 atoms, 108 k-points): from 7 s (1 step) to 20 s (4 steps) on 16 vCPUs (AMD EPYC), summing to 86 s.", "r²SCAN+rVV10 single point with band energies, 3 runs (12 atoms, 3×3×3 k-mesh): from 6 s (bands at 50 k-points) to 7 s (bands at 45 k-points) on 16 vCPUs (AMD EPYC), summing to 20 s.", "Together these used 28 vCPU-minutes."]}}